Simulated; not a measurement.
{"formula": "PbMnO3", "space_group": "C2/c", "property": "relaxed structure and formation energy", "method": {"name": "r²SCAN+U (U = 1.7 eV on Mn)", "program": "dft", "known_error": "On oxides and halides with a U in our tests, it missed measured formation enthalpies by 0.03 eV per atom and volumes by 1% on average. Its competing phases and elements may have used any of our builds. Put on one zero, their energies agreed within 0.13 meV per atom in nine of ten, but about one magnetic run in fifty ended in another state."}, "notes": ["A learned potential took the relaxation's first steps, and DFT finished it. No distortion of lower symmetry was looked for, except any that an order of spins or orbitals brings, so the crystal may be unstable against one.", "The values with spin–orbit coupling rest on a further run, with no atom moved and the spins started along c. All the others leave it out. In our tests on four compounds of Pb, formation energies lay 0.12 eV per atom below measured enthalpies on average without the coupling, and 0.03 below with it.", "The hull is built from a list of measured and predicted phases of these elements, in the same method. Most of those were relaxed by a learned potential and then loosely by DFT, which in a few left the potential's cell as it was.", "The energies of the metals with a U, and of O₂, F₂ and Cl₂, each have a shift that is fitted to measured formation enthalpies.", "A label such as Pb1 counts that element's sites, in the structure's order.", "The formation energy is relative to fcc Pb, Mn's fitted energy and O₂'s fitted energy.", "A real form can lie above another if it is made at high pressure or temperature. DFT can also misrank two forms, as r²SCAN puts rutile above anatase, and hcp Co above bcc.", "In our tests on oxides, the gap in r²SCAN with a U missed measured ones by 0.5 eV on average, and was about as often too wide as too narrow.", "r²SCAN+U can choose the wrong magnetic order, or give one to a crystal that really has none."], "caution": "Some of these results are doubtful; see the notes after them.", "values": {"formation_energy_eV_per_atom": -1.608, "energy_above_hull_meV_per_atom": 91, "band_gap_eV": 1.38, "gap_is_direct": true, "least_direct_gap_eV": 1.38, "density_g_per_cm3": 8.72, "volume_Å3_per_atom": 11.81, "magnetic_order": "antiferromagnetic", "kind_of_order_is_decided_in_this_method": true, "net_moment_μB_per_formula_unit": 0.0, "formation_energy_with_spin_orbit_eV_per_atom": -1.539, "band_gap_with_spin_orbit_eV": 1.36, "dimensions_of_bonding": 3, "is_polar": false, "nearest_neighbours_Å": {"Mn–O": 1.88, "Pb–O": 2.53}, "neighbours": {"Pb1": "10 O at 2.53 to 2.85 Å [2 more O at 3.06 Å]", "Pb2": "12 O at 2.54 to 2.98 Å [PbO₁₂ cuboctahedron]", "Mn1 and Mn2": "6 O at 1.88 to 1.93 Å [MnO₆ octahedron, angles 80 to 96°]", "O1 and O5": "2 Mn at 1.88 to 1.91 Å (84° apart) and 4 Pb at 2.74 to 2.97 Å", "O2 and O3": "2 Mn at 1.90 to 1.93 Å (164 to 170° apart) and 4 Pb at 2.53 to 2.98 Å", "O4": "2 Mn at 1.92 Å (167° apart) and 3 Pb (1 at 2.56, 1 at 2.63 and 1 at 2.89 Å)"}, "shortest_distances_of_other_pairs_Å": {"Mn–Mn": 2.54, "Pb–Mn": 3.28, "Pb–Pb": 3.83}, "lowest_mixture_of_other_formulas": [{"formula": "Pb2Mn3O8", "space_group": "C2/m", "share_of_atoms": 0.65, "formation_energy_eV_per_atom": -1.731, "structure_is_from": "our own calculations"}, {"formula": "Pb2MnO4", "space_group": "P-42_1c", "share_of_atoms": 0.35, "formation_energy_eV_per_atom": -1.588, "structure_is_from": "the Materials Project"}], "energy_above_that_mixture_meV_per_atom": 73}, "structure": {"cell": {"a": 5.488, "b": 9.525, "c": 13.564, "beta": 91.44}, "sites": [["Pb", "4e", 0, 0.0049, 0.25], ["Pb", "8f", -0.0005, 0.3313, 0.5853], ["Mn", "4a", 0, 0, 0], ["Mn", "8f", 0.0121, 0.3368, 0.1566], ["O", "4e", 0, 0.4842, 0.25], ["O", "8f", 0.0361, 0.17, 0.0761], ["O", "8f", 0.2109, 0.0806, 0.9064], ["O", "8f", 0.2171, 0.4231, 0.4333], ["O", "8f", 0.2215, 0.2632, 0.2584]], "relaxed_in": "r²SCAN+U (U = 1.7 eV on Mn)", "before_relaxation": {"source": "a calculated one from the Materials Project", "space_group": "C2/c", "cell": {"a": 5.608, "b": 9.681, "c": 13.856, "beta": 92.1}, "sites": [["Pb", "4e", 0, 0.0107, 0.25], ["Pb", "8f", 0.0005, 0.3298, 0.5893], ["Mn", "4a", 0, 0, 0], ["Mn", "8f", 0.0174, 0.337, 0.1549], ["O", "4e", 0, 0.4873, 0.25], ["O", "8f", 0.0618, 0.168, 0.0799], ["O", "8f", 0.1904, 0.0845, 0.8995], ["O", "8f", 0.1969, 0.4176, 0.4417], ["O", "8f", 0.2223, 0.2625, 0.2649]]}}, "notes_on_the_results": {"notes": ["Through its 10 O, Pb1 shares faces with 6 Pb and 4 Mn, edges with 4 Mn, and corners with 10 Pb. Through its 12 O, Pb2 shares faces with 7 Pb and 7 Mn, and corners with 8 Pb and 3 Mn. Through its 6 O, Mn1 shares faces with 6 Pb, edges with 2 Pb, and corners with 6 Mn (Mn–O–Mn 164 to 170°). Through its 6 O, Mn2 shares faces with 6 Pb and 1 Mn, an edge with 1 Pb, and corners with 3 Pb and 3 Mn (Mn–O–Mn 164 to 170°).", "The crystal lies 91 meV per atom above another structure of this formula, one from Alexandria in space group R-3. That structure has a formation energy of −1.699 eV per atom and 15.6 Å³ per atom, and is listed with 10 atoms in its primitive cell. On its own mesh of k-points, that structure's gap is 1.9 eV in r²SCAN+U (a full calculation may find another magnetic order, and a gap that differs by about 1 eV).", "The relaxed crystal is itself among the listed phases, one from the Materials Project, and the Materials Project or the COD lists a sample in its space group.", "In rougher runs, whose k-points may differ, another magnetic order lies only 1.4 meV per Mn above the one that is given, and has a gap in r²SCAN+U that is about 0.3 eV narrower.", "Occupations of the d shells' natural orbitals, out of 1 for each spin, with U = 1.7 eV on Mn: Mn1, majority 0.99 × 3, 0.46 × 2 and minority 0.32, 0.30, 0.15 × 3; Mn2, majority 0.99 × 3, 0.49 × 2 and minority 0.32 × 2, 0.14 × 3.", "The band gap is direct, at the zone-boundary point k = (0.5, 0.5, 0). The valence bands are as high at the zone-boundary point k = (0, 1, 0.5), to within 0.01 eV. Here k is in the reciprocal axes of the conventional cell."]}, "run_times": {"relaxation_and_ground_state": ["The learned potential PET-OMat, first guess at the structure, which DFT may not use (30 atoms): 10 s on 4 vCPUs (AMD EPYC).", "r²SCAN+U single point, 38 runs: from 11 s (30 atoms, 54 k-points, light settings) to 52 s (30 atoms, 120 k-points, spin-polarised) on 16 vCPUs (AMD EPYC), summing to 15 min.", "r²SCAN+U search for the lowest filling of the orbitals (30 atoms, 9 k-points, spin-polarised, light settings): 38 s on 4 vCPUs (AMD EPYC).", "r²SCAN+U relaxation, 3 runs (30 atoms, spin-polarised): from 27 s (30 k-points, 6 steps) to 47 s (54 k-points, 7 steps) on 16 vCPUs (AMD EPYC), summing to 1.8 min.", "r²SCAN+U single point with band energies, 4 runs (30 atoms, spin-polarised): from 16 s (16 k-points, bands at 18 k-points) to 88 s (120 k-points, bands at 83 k-points) on 16 vCPUs (AMD EPYC), summing to 3.8 min.", "r²SCAN+U+SOC single point with band energies (30 atoms, 16 k-points, bands at 18 k-points): 58 s on 16 vCPUs (AMD EPYC).", "Together these used 5.9 vCPU-hours."]}}